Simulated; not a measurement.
{"formula": "LaVO3", "space_group": "P2_1/c", "property": "barrier to an ion's migration", "of": {"ion": "O", "charge": -2, "mechanism": "interstitial", "path": "the easiest"}, "method": {"name": "r²SCAN+U (U = 1 eV on V) in a supercell, on paths from nudged elastic bands in the learned potential PET-OMat", "program": "The DFT code, with UPET 0.3.1 and ASE 3.30 for the paths", "known_error": "For insulators' own interstitials we have compared only four barriers with measurements, and plain r²SCAN was 0.2 to 0.4 eV too low for F in three fluorites, and 0.06 for Ag in AgBr; none of those tests was on a magnet."}, "notes": ["The barrier is the least energy, above the lowest form of one isolated interstitial, at which the hops that were found join into an endless path. The energy to make the interstitial, its binding to other defects, and zero-point motion are left out.", "The potential's own figures and the hops' lengths come from structures that the learned potential PET-OMat relaxed and DFT didn't. The potential was trained on PBE, and has no notion of charge.", "An element's sites are numbered in the order in which the structure lists them.", "The search follows a limited number of forms and hops, and can miss a lower path.", "Fixed settings of the search for hops, unless a run says otherwise: BFGS relaxes the defect's forms to 0.015 eV/Å or for 150 steps, whichever comes first. Each hop is first relaxed halfway along, in up to 5 of the roomiest ways past the atoms in between. Only hops that may bear on a barrier, and a few more, get a band, by one of those ways. Another way gets one only if its middle lies below that band's top, so a lower way can be missed. A band starts with 5 to 9 images between its ends, and has springs of 1 eV/Å² and the improved tangent. FIRE moves it to 0.3 eV/Å or for 25 steps, and then, with its top image climbing and looser limits for the others, to 0.04 eV/Å or for 80 steps. A band that passes a resting place is split there. A top image that hasn't settled is then moved on its own, by BFGS. A hop is given up if its ends relax to other places, if over 0.12 eV/Å is left on its top image, or if an atom jumps over 2.2 Å between images. In a larger cell BFGS relaxes each form and saddle to 0.01 eV/Å or for 110 steps, with a saddle kept from moving along its unstable mode, or along its band if none is found. It counts as lost there if its fastest atom's distance to one of its 4 nearest neighbours changes by over 0.3 Å. Any band still running 120 minutes into the search is stopped, and so is any relaxation at 180 minutes.", "Fixed settings of the denser bands in PET-OMat: up to 12 hops that still have no saddle, and may decide the easiest path or the barrier that was asked for, get such bands from two starts, and keep the lower. Those have 7 to 35 images between their ends, whatever number the run has set, and springs of 5 eV/Å². FIRE moves them whole for up to 250 steps, and only then do their top images climb, by BFGS. They are given up 220 minutes into the search, and in this potential the search's other two limits on time are 180 minutes longer than usual.", "Fixed settings of DFT's correction of a hop: it takes up to 10 quasi-Newton steps, which start from the potential's force constants and move no atom over 0.2 Å. They end once the next is predicted to change the energy by under 0.02 eV, or 0.06 after the last that is allowed, and that change is added. A saddle whose first forces reach 0.15 eV/Å (rms) is also tested by a step off it, if any step is left.", "The remaining notes are on the crystal's structure and ground state.", "In our tests on oxides, the gap in r²SCAN with a U missed measured ones by 0.5 eV on average, and was about as often too wide as too narrow.", "r²SCAN+U can choose the wrong magnetic order, or give one to a crystal that really has none.", "With a U, an order of the d orbitals can distort a crystal far more than it really does."], "caution": "Some of these results are doubtful; see the notes after them.", "values": {"barrier_eV": 0.6, "path_crosses_the_crystal": "along ⟨110⟩, or along a like direction in a separate row", "hops_calculated_in_DFT": [{"between": "form A and form A", "atoms_move_in_step": false, "atoms_move_by_Å": [1.79, 1.37, 1.37], "saddle_above_the_lowest_form_eV": 0.53}, {"between": "form A and form A", "atoms_move_in_step": false, "atoms_move_by_Å": [1.73, 0.85, 0.85], "saddle_above_the_lowest_form_eV": 0.6}, {"between": "form A and form A", "atoms_move_in_step": false, "atoms_move_by_Å": [2.37, 1.93, 1.37, 0.85], "saddle_above_the_lowest_form_eV": 0.6}, {"between": "form C and form D", "atoms_move_by_Å": [1.46, 1.28, 0.81], "saddle_above_the_lowest_form_eV": 0.66}, {"between": "form B and form D", "atoms_move_by_Å": [1.39, 1.16, 0.77], "saddle_above_the_lowest_form_eV": 0.67}, {"between": "form B and form D", "atoms_move_by_Å": [1.46, 1.29, 0.81], "saddle_above_the_lowest_form_eV": 0.67}, {"between": "form B and form C", "atoms_move_in_step": false, "atoms_move_by_Å": [1.76, 0.77, 0.77], "saddle_above_the_lowest_form_eV": 0.67}, {"between": "form C and form D", "atoms_move_by_Å": [1.39, 1.2, 0.77], "saddle_above_the_lowest_form_eV": 0.67}, {"between": "form B and form C", "atoms_move_by_Å": [2.72, 1.46, 0.77], "saddle_above_the_lowest_form_eV": 1.16}], "energy_above_the_lowest_form_eV": {"form A": 0.0, "form B": 0.12, "form C": 0.14, "form D": 0.2}, "neighbours_of_the_ion_that_moves_farthest": {"at_the_limiting_saddle": "1 V at 2.05 Å and 2 La at 2.20 to 2.30 Å", "nearest_other_atom_there": "O at 2.33 Å", "nearest_V_there_had_they_not_moved": "2.21 Å"}, "by_the_learned_potential_alone": {"barrier_without_size_correction_eV": 0.51, "energies_along_the_limiting_hop_without_size_correction_eV": [0.0, 0.1, 0.51, 0.2, 0.01, 0.23, 0.45, 0.14, 0.0], "limiting_hop_bows_by_Å": 0.8}}, "structure": {"cell": {"a": 5.558, "b": 5.501, "c": 9.679, "beta": 124.84}, "sites": [["La", "4e", 0.2464, 0.0289, 0.7505], ["V", "2a", 0, 0, 0], ["V", "2d", 0.5, 0, 0.5], ["O", "4e", 0.1757, 0.2186, 0.4593], ["O", "4e", 0.2363, 0.7179, 0.4581], ["O", "4e", 0.3293, 0.0133, 0.2534]], "relaxed_in": "r²SCAN+U (U = 1 eV on V)", "starting_structure": "a measured one from the Crystallography Open Database"}, "ground_state": {"method": "r²SCAN+U", "program": "dft", "energy_above_hull_meV_per_atom": 0, "magnetic_order": "antiferromagnetic"}, "notes_on_the_results": {"notes": ["The supercell has 80 atoms and repeats every 11.0 Å, with the crystal's lattice held. The interstitial is made by adding O²⁻, against a uniform background charge, so no polaron goes with it.", "As the potential relaxes it in this supercell, without DFT, the interstitial can rest in several forms. Form A is a pair of O atoms 2.16 Å apart, in place of one on a site of O1. Form B, which is 0.08 eV higher, is a pair of O atoms 2.19 Å apart, in place of one on a site of O2. Form C, which is 0.08 eV higher, is a pair of O atoms 2.19 Å apart, in place of one on a site of O1. Form D, which is 0.13 eV higher, is a pair of O atoms 2.20 Å apart, in place of one on a site of O3.", "The path passes a resting place that DFT didn't calculate, and that the potential, on a structure that it alone relaxed, puts within 0.01 eV of the lowest form. If DFT had it lower than that form, the barrier would be higher by the difference.", "The barrier isn't corrected for the strain between the defect and its periodic copies, which is often worth 0.1 eV. The potential's correction, from a cell of 320 atoms (15.6 Å), wasn't applied, since its energies shift there against each other by up to 0.64 eV, which is more than strain would explain, so the cell's size may matter more than usual. The potential's own barrier is about the same in both cells, at 0.51 and 0.50 eV.", "In the potential, and before any correction for the cell's size, the limiting hop has a resting place on the way, 0.50 eV below the saddle.", "The supercell's net moment is 0.0 μB with the interstitial at rest, and 0.0 at the saddle. Each was started from one pattern of spins, and other states of the spins or orbitals, which weren't searched, could shift the barrier.", "On the potential's interstitial and saddle, r²SCAN+U found forces of 0.19 eV/Å (rms). Relaxing them in r²SCAN+U moved atoms by up to 0.08 Å. That took 3 steps for the interstitial and 2 steps for the saddle.", "Of 40 candidate hops, the potential has a finished band for 21. The search dropped 3 of the 40 beforehand, for lying over about 5 eV halfway or for sliding to another resting place. With no correction for the cell's size, it has the limiting hop's top at 0.51 eV. The lowest hops that this calculation left to the potential are one from form C to form C, in which 4 atoms move, but not in step, by 1.97, 1.83, 0.77 and 0.77 Å, with its top at 1.03 eV; one from form B to form C, in which 3 atoms move, but not in step, by 2.75, 0.77 and 0.77 Å, at 1.04 eV; one from form A to form D, in which 3 atoms move, but not in step, by 2.73, 0.85 and 0.81 Å, at 1.04 eV. Those with no finished band include one from form A to form D, in which 4 atoms move, by 2.37, 1.90, 1.37 and 0.81 Å, whose roughly relaxed middle lies at 0.54 eV.", "By the potential alone, on structures that it relaxed and with its size corrections, joining hops into one network in the ab plane takes no more than its own easiest path.", "Joining hops into one network in all three directions takes 0.89 eV with a size correction, by a calculation that rests partly on structures which only the potential relaxed.", "To the potential this lattice is squeezed, with a mean pressure of 6.6 GPa, which can shift its own values. PET-OMat learned the oxides and fluorides of V with a Hubbard U. PET-OMat takes no spins as input, and learned mostly from parallel ones.", "In the supercell the potential has 0.51 eV for the saddle that limits its own easiest path, and on the same structures, with no atom moved, a second potential, MACE-MPA-0, has 0.36 eV.", "The remaining notes are on the crystal's structure and ground state.", "The crystal's structure is within 0.1 Å of space group Pnma.", "The crystal's relaxation began in space group Pnma with 20 atoms in the primitive cell, and didn't keep that symmetry.", "The lowest calculated mixture of competing phases rests on the fitted energy of V, with which that metal's compounds are usually off by 0.1 eV for each of its atoms, and seldom by over 0.3. Alloys and other metal-rich compounds of V are left out in r²SCAN+U, and one of them might lower the mixture."]}, "run_times": {"this_property": ["The learned potential PET-OMat, relaxations and nudged elastic bands for an interstitial's hops, then single points of the smaller cell in MACE-MPA-0 (81 atoms, at least 21 paths, minima and saddles relaxed again with 321 atoms): 94 min on 16 vCPUs (AMD EPYC).", "The learned potential PET-OMat, finite-difference Hessian to precondition DFT's steps, 13 runs (81 atoms): 46 to 80 s each on 4 vCPUs, summing to 14 min.", "r²SCAN+U single point, 64 runs (81 atoms, 1 k-point, spin-polarised, charged cell): 83 s to 6.0 min each on 4 vCPUs (AMD EPYC), summing to 2.3 h.", "Together these used 35 vCPU-hours."]}}